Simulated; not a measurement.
{"material": "amorphous Ta₀.₈Zr₀.₂O₂.₄ on Si", "family": "amorphous insulators on silicon, germanium and other cubic channels", "design": {"channel": "Si", "host": "Ta", "guest": "Zr", "share": 0.2, "nitrogen": 0}, "what": "one cell of amorphous Ta₀.₈Zr₀.₂O₂.₄", "formula": "Ta24Zr6O72", "method": "Quenched from the melt with the learned potential PET-MAD, which also gave the vibrations, and relaxed with its cell in r²SCAN (our DFT code). The gap with vibrations is from one snapshot, so its difference from the gap at rest is noisy. A gap is at Γ. It passes over one filled level for every 20 anions, and up to as many empty ones that are spread over fewer than ten atoms. The optical permittivity is from r²SCAN in VASP.", "check_against_measurements": {"summary": "This method failed its check, against internal photoemission from one group on 12 channels and photoemission from seven groups on silicon. Between channels, a change in the insulator's conduction edge over the channel's valence edge was 0.68 eV off (root mean square), where 0.5 was allowed and predicting no change gives 0.70. A change of insulator was 0.69 eV off for electrons, against 0.64, and 0.87 for holes, against 0.92. Without silica, both were about twice as far off as predicting no change. Against internal photoemission, the conduction edges of insulators other than silica lay 0.5 eV too low on silicon, on average, and 0.5 eV too high on germanium. Barriers for holes were 0.7 eV too high on average, and Al₂O₃'s and HfO₂'s on silicon 0.9 to 2.3 eV too high. Nine of the alloy channels weren't compared, SiGe among them. The channel's gap, which the barrier for electrons subtracts, is unchecked, as are the density, the permittivity and the bonds.", "properties": {}}, "caveats": ["By our own rule, a cell is partly crystallised if its cations' strongest Bragg peak is over half a perfect crystal's. Glassy ones have 0.15 to 0.4 of it, and some lie between.", "The hybrid's gaps of these glasses can miss those of real films by about 2 eV either way. Silica's is 9.9 eV against a measured 8.9 (Afanas'ev and Stesmans, 2000)."], "quench_ps": 13.8, "partly_crystallised": false, "density_g_cm3": 6.563, "optical_permittivity_zz": 4.04, "gap_ev": {"r2scan": 3.932, "hse06": 4.988, "dielectric_dependent_pbe0": 5.733, "dielectric_dependent_pbe0_with_vibrations": 5.584}, "cations": {"Ta": {"anions_around": 5.583, "median_bond_angstrom": 1.957}, "Zr": {"anions_around": 6.5, "median_bond_angstrom": 2.141}}, "largest_force_left_ev_angstrom": 0.044, "structure_from_learned_potential": {"lattice_angstrom": [[11.525, 0.0, 0.0], [0.0, 11.525, 0.0], [0.0, 0.0, 11.525]], "sites_fractional": [["O", 0.0547, 0.9302, 0.893], ["O", 0.9388, 0.1522, 0.8933], ["O", 0.8258, 0.0319, 0.2736], ["O", 0.3074, 0.9476, 0.6093], ["Ta", 0.7843, 0.6562, 0.7647], ["Zr", 0.2089, 0.9588, 0.0104], ["O", 0.0818, 0.586, 0.5959], ["Ta", 0.1597, 0.6583, 0.1243], ["O", 0.8173, 0.876, 0.083], ["O", 0.9474, 0.7009, 0.7501], ["Ta", 0.024, 0.3787, 0.2129], ["O", 0.8398, 0.7004, 0.9257], ["O", 0.1186, 0.495, 0.1152], ["O", 0.5631, 0.7323, 0.0296], ["O", 0.6822, 0.1243, 0.7756], ["Ta", 0.1099, 0.4303, 0.9394], ["Ta", 0.9961, 0.0315, 0.7639], ["Ta", 0.8284, 0.7372, 0.3858], ["O", 0.4027, 0.3163, 0.1559], ["Ta", 0.4607, 0.2057, 0.2573], ["O", 0.1442, 0.7883, 0.4849], ["O", 0.8479, 0.365, 0.1453], ["O", 0.7353, 0.3053, 0.9123], ["Ta", 0.9237, 0.9299, 0.1888], ["O", 0.5614, 0.3697, 0.719], ["O", 0.5019, 0.9471, 0.7168], ["O", 0.7762, 0.5664, 0.6268], ["O", 0.2942, 0.9366, 0.8552], ["O", 0.3859, 0.7896, 0.3492], ["O", 0.7002, 0.5422, 0.8454], ["O", 0.188, 0.7816, 0.0058], ["O", 0.5785, 0.9307, 0.2441], ["O", 0.7891, 0.6873, 0.2227], ["Ta", 0.7653, 0.4476, 0.5127], ["O", 0.6823, 0.7766, 0.7447], ["O", 0.0457, 0.2985, 0.0607], ["O", 0.4944, 0.9886, 0.4454], ["O", 0.3436, 0.9028, 0.1234], ["O", 0.7428, 0.378, 0.3381], ["O", 0.3259, 0.6251, 0.0791], ["O", 0.3493, 0.3816, 0.6346], ["Ta", 0.2361, 0.2564, 0.7033], ["Ta", 0.7492, 0.1586, 0.6169], ["Ta", 0.1008, 0.4542, 0.4933], ["O", 0.1367, 0.3244, 0.5732], ["O", 0.2628, 0.125, 0.035], ["O", 0.1871, 0.6964, 0.2734], ["Zr", 0.7342, 0.7192, 0.0601], ["O", 0.3463, 0.7266, 0.5876], ["Ta", 0.4388, 0.6502, 0.9696], ["Zr", 0.0288, 0.7501, 0.9127], ["O", 0.3618, 0.0791, 0.2849], ["O", 0.6321, 0.9697, 0.9253], ["O", 0.6178, 0.1625, 0.287], ["O", 0.9443, 0.5225, 0.2558], ["O", 0.3331, 0.2247, 0.831], ["O", 0.1139, 0.5895, 0.9121], ["O", 0.5224, 0.2757, 0.9359], ["Ta", 0.3607, 0.2466, 0.999], ["Ta", 0.6067, 0.404, 0.8616], ["O", 0.1677, 0.7665, 0.7455], ["O", 0.4026, 0.7216, 0.8304], ["O", 0.1263, 0.3956, 0.3359], ["Ta", 0.0491, 0.7494, 0.6154], ["O", 0.0225, 0.9145, 0.6526], ["O", 0.501, 0.1317, 0.088], ["O", 0.5939, 0.4332, 0.5089], ["O", 0.8388, 0.9483, 0.7928], ["Ta", 0.4214, 0.9235, 0.2613], ["O", 0.4394, 0.2876, 0.3993], ["O", 0.1518, 0.3695, 0.7953], ["O", 0.0057, 0.7152, 0.0871], ["O", 0.7537, 0.5837, 0.3957], ["O", 0.7015, 0.5396, 0.0979], ["O", 0.9077, 0.7341, 0.5259], ["O", 0.7659, 0.1544, 0.4475], ["Zr", 0.7978, 0.2168, 0.2635], ["O", 0.8998, 0.125, 0.6595], ["O", 0.2616, 0.3735, 0.989], ["Ta", 0.7829, 0.5081, 0.2339], ["O", 0.9675, 0.2385, 0.2814], ["Zr", 0.6351, 0.1367, 0.9776], ["O", 0.1299, 0.1273, 0.7328], ["O", 0.345, 0.1705, 0.5954], ["O", 0.7688, 0.3235, 0.6185], ["O", 0.6934, 0.9956, 0.5891], ["O", 0.7767, 0.1663, 0.083], ["Ta", 0.276, 0.7036, 0.4432], ["Ta", 0.8884, 0.2729, 0.9813], ["Zr", 0.6676, 0.0093, 0.3951], ["Ta", 0.4431, 0.0371, 0.5926], ["O", 0.9329, 0.4407, 0.4829], ["Ta", 0.6795, 0.9505, 0.7694], ["O", 0.0619, 0.9798, 0.1261], ["O", 0.9493, 0.8231, 0.3085], ["O", 0.2453, 0.5455, 0.4497], ["O", 0.488, 0.5031, 0.9303], ["O", 0.9434, 0.4094, 0.9058], ["Ta", 0.3174, 0.8327, 0.7331], ["O", 0.7167, 0.8416, 0.4117], ["Ta", 0.4792, 0.3261, 0.5592], ["O", 0.5607, 0.1792, 0.5851]]}, "structure_after_r2scan": {"lattice_angstrom": [[11.466, -0.183, 0.106], [-0.183, 11.603, -0.205], [0.106, -0.205, 11.497]], "sites_fractional": [["O", 0.0558, 0.9393, 0.888], ["O", 0.9379, 0.1559, 0.8881], ["O", 0.8258, 0.0177, 0.2608], ["O", 0.3098, 0.9548, 0.6114], ["Ta", 0.7852, 0.6551, 0.7692], ["Zr", 0.2124, 0.9676, 0.013], ["O", 0.0889, 0.5929, 0.5924], ["Ta", 0.1517, 0.6712, 0.1215], ["O", 0.8028, 0.8569, 0.0798], ["O", 0.9459, 0.7134, 0.7472], ["Ta", 0.0219, 0.3825, 0.2134], ["O", 0.8507, 0.6872, 0.9288], ["O", 0.1007, 0.5108, 0.112], ["O", 0.562, 0.7205, 0.0287], ["O", 0.6819, 0.1196, 0.7722], ["Ta", 0.1006, 0.4414, 0.9374], ["Ta", 0.9985, 0.0359, 0.7619], ["Ta", 0.8262, 0.7303, 0.3866], ["O", 0.4062, 0.3115, 0.1613], ["Ta", 0.4668, 0.2009, 0.2574], ["O", 0.1492, 0.7935, 0.4812], ["O", 0.8451, 0.3586, 0.1471], ["O", 0.7309, 0.3049, 0.9176], ["Ta", 0.9244, 0.906, 0.1767], ["O", 0.5653, 0.3596, 0.7296], ["O", 0.4979, 0.9369, 0.714], ["O", 0.7842, 0.5568, 0.6366], ["O", 0.2976, 0.9467, 0.8566], ["O", 0.3875, 0.7869, 0.3386], ["O", 0.6903, 0.55, 0.8588], ["O", 0.1838, 0.7923, 0.0008], ["O", 0.5811, 0.9232, 0.239], ["O", 0.7859, 0.6721, 0.2232], ["Ta", 0.7727, 0.441, 0.5143], ["O", 0.6845, 0.7717, 0.7463], ["O", 0.0428, 0.3062, 0.0555], ["O", 0.4929, 0.9821, 0.4408], ["O", 0.3425, 0.9098, 0.1221], ["O", 0.7489, 0.3654, 0.3466], ["O", 0.3152, 0.6366, 0.0719], ["O", 0.3552, 0.3859, 0.6359], ["Ta", 0.2397, 0.2651, 0.7012], ["Ta", 0.753, 0.1529, 0.6141], ["Ta", 0.1096, 0.4579, 0.4926], ["O", 0.1445, 0.3306, 0.5706], ["O", 0.2616, 0.1383, 0.0383], ["O", 0.182, 0.7003, 0.2716], ["Zr", 0.7307, 0.6942, 0.0586], ["O", 0.3517, 0.7364, 0.5826], ["Ta", 0.4323, 0.6491, 0.9618], ["Zr", 0.0294, 0.7613, 0.9069], ["O", 0.3642, 0.0783, 0.2907], ["O", 0.6232, 0.9687, 0.92], ["O", 0.6217, 0.1569, 0.2977], ["O", 0.9379, 0.5192, 0.2632], ["O", 0.3275, 0.2432, 0.8344], ["O", 0.1038, 0.6004, 0.9146], ["O", 0.5172, 0.276, 0.9505], ["Ta", 0.3484, 0.2688, 0.0026], ["Ta", 0.6036, 0.4036, 0.8725], ["O", 0.1687, 0.7752, 0.7422], ["O", 0.4003, 0.7273, 0.8288], ["O", 0.13, 0.4041, 0.3296], ["Ta", 0.0514, 0.7561, 0.611], ["O", 0.0254, 0.9186, 0.6474], ["O", 0.5176, 0.1235, 0.1036], ["O", 0.6008, 0.4319, 0.5207], ["O", 0.8377, 0.9501, 0.7908], ["Ta", 0.4237, 0.9239, 0.2598], ["O", 0.4471, 0.2882, 0.4027], ["O", 0.1537, 0.3795, 0.7958], ["O", 0.001, 0.7461, 0.0966], ["O", 0.751, 0.5742, 0.4013], ["O", 0.6902, 0.5181, 0.104], ["O", 0.9087, 0.7303, 0.5243], ["O", 0.777, 0.137, 0.4447], ["Zr", 0.8025, 0.2, 0.2628], ["O", 0.9016, 0.1198, 0.656], ["O", 0.2516, 0.3911, 0.9984], ["Ta", 0.7757, 0.4952, 0.2392], ["O", 0.9699, 0.2409, 0.2785], ["Zr", 0.6319, 0.1353, 0.977], ["O", 0.1308, 0.1358, 0.7287], ["O", 0.3574, 0.1721, 0.6052], ["O", 0.7754, 0.3157, 0.6136], ["O", 0.6825, 0.9903, 0.5865], ["O", 0.7779, 0.1609, 0.0779], ["Ta", 0.2804, 0.7074, 0.4405], ["Ta", 0.8845, 0.2736, 0.9813], ["Zr", 0.6708, 0.9967, 0.3894], ["Ta", 0.4536, 0.0359, 0.5929], ["O", 0.9411, 0.4409, 0.4839], ["Ta", 0.6788, 0.946, 0.7672], ["O", 0.0581, 0.9805, 0.1222], ["O", 0.9438, 0.8227, 0.3128], ["O", 0.2552, 0.5489, 0.4429], ["O", 0.4716, 0.4977, 0.9256], ["O", 0.9369, 0.4125, 0.9063], ["Ta", 0.3245, 0.8416, 0.7328], ["O", 0.7122, 0.8306, 0.4132], ["Ta", 0.4846, 0.3221, 0.5624], ["O", 0.569, 0.1774, 0.5796]]}, "run_times": ["r²SCAN and HSE06 on the channel's crystal in our DFT code (8 atoms): 26 s on 16 vCPUs (Intel Xeon).", "melt, quench and vibrations of the glass with PET-MAD, 6 runs (102 atoms): 1,715 to 2,335 s each on 4 vCPUs (AMD EPYC).", "r²SCAN relaxation of the glass in our DFT code, 6 runs (102 atoms): 155 to 706 s each on 16 vCPUs (AMD EPYC, Intel Xeon).", "levels of the glass in our DFT code, once with HSE06 and twice with dielectric-dependent PBE0, 6 runs (102 atoms): 249 to 494 s each on 16 vCPUs (AMD EPYC, Intel Xeon).", "melt and quench of the insulator on the channel with PET-MAD, 10 runs (206 atoms): 583 to 1,269 s each on 16 vCPUs (AMD EPYC, Intel Xeon).", "r²SCAN relaxation of the stack in our DFT code, 10 runs (206 atoms): 92 to 296 s each on 16 vCPUs (AMD EPYC, Intel Xeon)."]}